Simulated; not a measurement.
{"subject": "In₂O₃ with Se on 1.56% of the In sites (4.8×10²⁰ cm⁻³)", "series": ["Dopants on 1.56% of the In sites of In₂O₃ (4.8×10²⁰ cm⁻³)", "Se on In in In₂O₃"], "host": {"name": "In₂O₃", "space_group": "Ia-3", "conventional_vectors_ang": {"a": [0.0, 0.0, -10.157], "b": [0.0, 10.157, 0.0], "c": [10.157, 0.0, 0.0]}, "about": "Its lattice was relaxed beforehand in our DFT code, with r²SCAN.", "conduction_edge_at": "Γ", "valence_edge_at": "0.19 of the way from Γ to H"}, "cell": {"about": "One neutral dopant in a periodic cell with the undoped lattice, so the dopants form an ordered array, all of them substitutional, with no pairs, clusters or compensating defects. It doesn't show whether so much can be dissolved, or how much of it would be active in a real sample. In particular, one neutral dopant can't form a negative DX centre by taking another's electron.", "formula": "In63O96Se", "nearest_dopants_apart_ang": 14.4, "vectors_ang": [[0.0, 10.157, 10.157], [10.157, 0.0, 10.157], [10.157, 10.157, 0.0]]}, "structure": {"method": "r²SCAN in VASP 6.6.1 (our patched build), on a k-mesh of 3×3×3, through Γ, with our own optimiser. PBEsol first relaxed 12 starts with no symmetry in a cell of 80 atoms: the dopant on each of the 2 distinct sites, and on the best one or two, with its neighbours moved out or in, with a bond broken in either of two ways, and shaken. r²SCAN then relaxed the lowest few there, each with the symmetry that it nearly had, and the best once more with no symmetry and a bond stretched. That search was repeated in a cell of 40 atoms, where free electrons cost more, and its best form, if new, was tried too. The lowest, and up to five others that might be lower at this concentration, were then relaxed in this cell. A form with less symmetry is taken only if it's lower by about 0.03 eV. In r²SCAN, a dopant whose valence differs from the replaced atom's began with a moment, and unless one is given lost it, or was lower without it. A hybrid's own relaxation, which wasn't run, might trap a carrier that this leaves free.", "known_error": "The search can miss a lower form for a dopant with two or more spare electrons. ", "site": "In 24d, beside 6 O", "point_group": "1", "keeps_the_site's_symmetry": false, "dopant's_move_ang": 0.23, "bonds_ang": ["O 1.784", "O 1.809", "O 1.816", "O 2.381", "O 2.405", "O 2.663"], "the_replaced_atom's_bonds_ang": ["O 2.135", "O 2.135", "O 2.205", "O 2.205", "O 2.228", "O 2.228"], "atoms_near_the_dopant_ang": ["Se 0.000 0.000 0.000", "O 0.594 1.117 -1.259", "O -1.262 0.896 0.937", "O -1.258 -0.861 -0.988", "O 1.409 1.381 1.333", "O 1.419 -1.561 -1.155", "O 1.106 -1.559 1.854", "In -0.118 -2.289 -2.477", "In -0.109 2.153 2.638", "In 2.415 -0.166 -2.423", "In 2.394 2.466 -0.168", "In 2.361 -2.607 0.466", "In 2.383 -0.094 2.639", "In -2.720 -0.042 -2.500", "In -2.744 2.530 0.388", "In -0.220 2.835 -2.451", "In -2.707 -0.094 2.650", "In -2.714 -2.657 -0.221", "O 3.627 0.899 -1.014", "O -1.263 1.281 -3.429", "In -0.126 -2.995 2.668", "O -1.280 -1.411 3.579", "O -3.667 1.359 -1.130", "O 3.752 -1.036 1.205", "O -3.637 -1.482 1.282", "O 1.059 -1.032 -3.875", "O -1.749 3.619 -1.119", "O -1.288 3.617 1.645", "O 1.032 3.925 -1.014"], "other_forms": [{"energy_over_it_eV": 0.24, "site": "In 24d, beside 6 O", "point_group": "2", "keeps_the_site's_symmetry": true, "dopant's_move_ang": 0.12, "bonds_ang": ["O 1.820", "O 1.820", "O 2.204", "O 2.204", "O 2.349", "O 2.349"]}, {"energy_over_it_eV": 0.28, "site": "In 8b, beside 6 O", "point_group": "-3", "keeps_the_site's_symmetry": true, "dopant's_move_ang": 0.0, "bonds_ang": ["O 2.078", "O 2.078", "O 2.078", "O 2.078", "O 2.078", "O 2.078"]}], "notes": ["Another site or form lies close, and the other methods might prefer it."]}, "lattice_strain": {"method": "r²SCAN in VASP 6.6.1 (our patched build): the doped cell's stress, less the undoped cell's and corrected for the plane waves' cutoff and the forces left on its atoms, over the host's stiffness. This is the strain that would free the cell, to first order, averaged over the dopant's orientations. It includes the free carriers' own effect. The bands below are at the undoped lattice, and the gap's further change is the undoped host's under this strain, in r²SCAN.", "known_error": "Against measured lattices, for 17 dopants in Si, Ge, diamond, GaAs, GaSb and two oxides, the median error in the strain over the dopants' density was 0.25 Å³, or 9%, with every sign right, which passed our check. In those oxides, Nb's in SrTiO₃ was 1% too large, and Sn's in In₂O₃ 37% too small. It has no layered host.", "mean_linear_strain_percent": 0.094, "linear_strain_over_the_dopants'_density_ang3": 1.97, "gap's_further_change_eV": -0.016}, "bands": {"method": "Each method is a self-consistent run in VASP 6.6.1 (our patched build) on the structure above, with a Gaussian smearing of 0.08 eV and no spin–orbit coupling. Our own script unfolds its orbitals by projecting them on the host's Bloch states. A doped cell's band edge is where most of the weight of the host's edge state has gone, so the dopant's own states may lie in the gap beyond it. Where the dopant splits degenerate states, an edge or valley is the mean of those that fold onto one k-point of the cell. Changes are from the same cell with no dopant, and an edge's own shift is against the mean potential at the cores of the host's atoms beyond the dopant's neighbours. A share on an atom is that of the weight within all the atoms' spheres. Carriers count as free where over half of their orbital (or 35%, if that gives a whole number of them) lies on the host's few states nearest the edge, or nearly all on its nearest dozen, and the edge itself holds some. Two filled orbitals that share one such state evenly count as one. The plane waves reach 430 eV, with the PAW files In_d_GW, O_GW and Se_GW. The undoped host's Fermi surface for that many carriers comes from fine k-meshes of its primitive cell, in the same method, at 0 K, and gives the rigid bands' values. The unfolded band's shift and slope at one pair of k-points then give the values with the dopant, and those with the same carriers in a uniform background in its place. Those points lie away from the array's Bragg planes, on HSE06's surface for the nearest of 0.5, 1, 2 or 3 carriers in the cell. An ordered array also slows an orbital just by mixing in the host's states that it folds nearby, as a random alloy wouldn't. So the slope is divided by that which the same mixture of up to 14 of the nearest would have in the rigid bands. The Fermi level and the edges keep the array's repulsion between those states, except among nearly level ones, whose mean is taken. The optical mass is ne²/ε₀ωp², with ωp unscreened, so a measured plasma edge lies lower by about √ε∞. It has no enhancement by phonons. None of these functionals has the carriers' dynamical screening, which narrows a real doped crystal's gap, and only the hybrid has part of their exchange. The absorption edge is the lowest vertical transition that the carriers don't block, whether or not it's allowed, with no excitons or band tails. The band that holds no carriers is taken to shift as its edge does. The array folds host states near the conduction edge onto each other, and the dopant's self-consistent potential mixes them. The scattering potential is the root-mean-square matrix element between those that first become nearly level, about 0.99 eV from the edge and 0.54 Å⁻¹ apart, times the cell's volume. Where a second band is nearly level at the same wavevector, the mean includes the element with it too, which may be zero by symmetry. In the Born approximation the rate of scattering between them goes as its square. It isn't a mobility, and says nothing of scattering between other states. It's left out where the dopant mixes them strongly with further levels. Levels are from the doped cell's valence edge, and their ranges are over the k-points that were run. The dopant's own are the states with over a quarter of their weight on it, within the energies that were looked at.", "known_error": "The masses missed our check against measured plasma energies: for 10 pairs of host and dopant, HSE06's median error was 32%, and the meta-GGAs' 19 to 34%. In HSE06, Mo in In₂O₃ got no mass, and counts as a miss. P in Ge was within 1%, Sn in In₂O₃ about 10% too light, C in GaAs 45% too heavy, and Nb in SrTiO₃ 65% too light. Two labs' masses for Al in ZnO themselves differ by a factor of 1.8. The rise of the absorption edge, or of the Fermi level over the valence edge, missed our check: for 10 donors in oxides and GaN, HSE06's was always above the measured one, by a median of 0.24 eV, or 82%, and the meta-GGAs' by 0.23 to 0.29 eV. It had the right order in 39 of the 41 pairs of one lab's samples that differ by over 0.05 eV. The gap's narrowing by carriers missed our check: for Si in β-Ga₂O₃ and Zn in GaAs, HSE06 gave only about 12% of that inferred from measurements, and the meta-GGAs about 5%. Which of a dopant's carriers are bound, and its own levels, weren't checked against measurements, and one dopant in a cell can't be a mixture of charge states. Mo on 6.25% of In₂O₃'s In sites has no free electrons here in HSE06, though measured Mo-doped films have 2 to 5×10²⁰ cm⁻³. In our tests on F in ZnO and Al in Si, a cutoff of 620 eV with finer grids moved the meta-GGAs' change of gap, Fermi level and mass by at most 1%. For Al in 54 atoms of Si, a finer k-mesh moved HSE06's by 3%, 1% and under 1%. The array's shape matters. For 147 dopants in two shapes of cell, scaled to one concentration, r²SCAN's change of gap differed by a median of 0.012 eV (28% of it), and for one in ten by over 0.04 eV, or more than its own size. Between two shapes of cell, for 120 donors and acceptors in r²SCAN, the dopant's effect on the Fermi level differed by a median of 0.006 eV (2% of its depth), and for one in ten by over 0.04 eV (9%). Its effect on the mass differed by under 4% of the mass for nine in ten. ", "r²SCAN, a meta-GGA": {"k_mesh": "3×3×3, through Γ", "spin": "It was run without spin.", "outcome": "Each dopant gives 1 free electron to the host's conduction band, or 4.8×10²⁰ cm⁻³.", "undoped_gap_eV": 1.647, "gap_change_eV": 0.088, "conduction_edge": {"shift_eV": 0.093, "weight_kept_percent": 88, "on_the_dopant_percent": 1.9, "split_between": [{"shift_eV": -1.292, "weight_percent": 9}, {"shift_eV": 0.093, "weight_percent": 88}]}, "valence_edge": {"shift_eV": 0.005, "weight_kept_percent": 88, "on_the_dopant_percent": 0.0, "split_between": [{"shift_eV": -0.077, "weight_percent": 50}, {"shift_eV": 0.052, "weight_percent": 45}]}, "free_electrons": {"with_the_dopant": {"fermi_level_above_the_conduction_edge_eV": 0.77, "fermi_level_above_the_valence_edge_eV": 2.505, "absorption_edge's_rise_eV": 0.863, "optical_mass_in_electron_masses": 0.342, "unscreened_plasma_energy_eV": 1.39}, "undoped_in_a_uniform_background": {"gap_change_eV": -0.009, "fermi_level_above_the_conduction_edge_eV": 0.846, "absorption_edge's_rise_eV": 0.842, "optical_mass_in_electron_masses": 0.328, "unscreened_plasma_energy_eV": 1.42}, "undoped_with_rigid_bands": {"fermi_level_above_the_conduction_edge_eV": 0.845, "absorption_edge's_rise_eV": 0.849, "optical_mass_in_electron_masses": 0.329, "unscreened_plasma_energy_eV": 1.42, "states_at_the_fermi_level_per_eV_cm3": 1.1e+21}, "rigid_bands'_change_with_spin_orbit_coupling": {"fermi_level's_depth_eV": -0.001, "optical_mass_percent": 0}}, "band_at_the_fermi_surface": {"slope_over_the_undoped_band's": 0.96, "with_only_the_seven_nearest_put_down_to_the_array": 0.96, "with_the_array's_own_slowing": 0.94, "weight_kept_percent": 94, "on_the_dopant_percent": 0.7, "mostly_in_its_shell": "p", "on_the_replaced_atom_when_undoped_percent": 0.9}, "scattering_potential_for_electrons_eV_ang3": 150.0, "impurity_bands_in_the_gap": [{"mean_eV": 0.41, "range_eV": [0.35, 0.43], "filled_percent": 100, "on_the_dopant_percent": 15, "on_its_neighbours_percent": 63, "can_hold_electrons": 2}], "energies_looked_at_eV": [-1.1, 5.2]}, "TASK, a meta-GGA made for band gaps": {"k_mesh": "3×3×3, through Γ", "spin": "It was run without spin.", "outcome": "Each dopant gives 1 free electron to the host's conduction band, or 4.8×10²⁰ cm⁻³.", "undoped_gap_eV": 2.666, "gap_change_eV": 0.027, "conduction_edge": {"shift_eV": 0.037, "weight_kept_percent": 93, "on_the_dopant_percent": 1.2}, "valence_edge": {"shift_eV": 0.01, "weight_kept_percent": 87, "on_the_dopant_percent": 0.0, "split_between": [{"shift_eV": -0.07, "weight_percent": 58}, {"shift_eV": 0.077, "weight_percent": 36}]}, "free_electrons": {"with_the_dopant": {"fermi_level_above_the_conduction_edge_eV": 0.715, "fermi_level_above_the_valence_edge_eV": 3.409, "absorption_edge's_rise_eV": 0.749, "optical_mass_in_electron_masses": 0.356, "unscreened_plasma_energy_eV": 1.36}, "undoped_in_a_uniform_background": {"gap_change_eV": -0.025, "fermi_level_above_the_conduction_edge_eV": 0.761, "absorption_edge's_rise_eV": 0.742, "optical_mass_in_electron_masses": 0.344, "unscreened_plasma_energy_eV": 1.38}, "undoped_with_rigid_bands": {"fermi_level_above_the_conduction_edge_eV": 0.758, "absorption_edge's_rise_eV": 0.764, "optical_mass_in_electron_masses": 0.345, "unscreened_plasma_energy_eV": 1.38, "states_at_the_fermi_level_per_eV_cm3": 1.1e+21}}, "band_at_the_fermi_surface": {"slope_over_the_undoped_band's": 0.97, "with_only_the_seven_nearest_put_down_to_the_array": 0.97, "with_the_array's_own_slowing": 0.95, "weight_kept_percent": 94, "on_the_dopant_percent": 0.7, "mostly_in_its_shell": "p", "on_the_replaced_atom_when_undoped_percent": 0.9}, "scattering_potential_for_electrons_eV_ang3": 150.0, "impurity_bands_in_the_gap": [{"mean_eV": 0.06, "range_eV": [0.05, 0.07], "filled_percent": 100, "on_the_dopant_percent": 0, "on_its_neighbours_percent": 19, "can_hold_electrons": 2}, {"mean_eV": 0.47, "range_eV": [0.44, 0.48], "filled_percent": 100, "on_the_dopant_percent": 15, "on_its_neighbours_percent": 65, "can_hold_electrons": 2}], "energies_looked_at_eV": [-1.1, 6.2]}, "LAK, a meta-GGA made for gaps and bonding": {"k_mesh": "3×3×3, through Γ", "spin": "It was run without spin.", "outcome": "Each dopant gives 1 free electron to the host's conduction band, or 4.8×10²⁰ cm⁻³.", "undoped_gap_eV": 1.917, "gap_change_eV": 0.077, "conduction_edge": {"shift_eV": 0.084, "weight_kept_percent": 90, "on_the_dopant_percent": 1.8, "split_between": [{"shift_eV": -1.478, "weight_percent": 7}, {"shift_eV": 0.084, "weight_percent": 90}]}, "valence_edge": {"shift_eV": 0.007, "weight_kept_percent": 88, "on_the_dopant_percent": 0.0, "split_between": [{"shift_eV": -0.074, "weight_percent": 55}, {"shift_eV": 0.064, "weight_percent": 39}]}, "free_electrons": {"with_the_dopant": {"fermi_level_above_the_conduction_edge_eV": 0.748, "fermi_level_above_the_valence_edge_eV": 2.742, "absorption_edge's_rise_eV": 0.829, "optical_mass_in_electron_masses": 0.347, "unscreened_plasma_energy_eV": 1.38}, "undoped_in_a_uniform_background": {"gap_change_eV": -0.002, "fermi_level_above_the_conduction_edge_eV": 0.814, "absorption_edge's_rise_eV": 0.815, "optical_mass_in_electron_masses": 0.334, "unscreened_plasma_energy_eV": 1.4}, "undoped_with_rigid_bands": {"fermi_level_above_the_conduction_edge_eV": 0.813, "absorption_edge's_rise_eV": 0.817, "optical_mass_in_electron_masses": 0.334, "unscreened_plasma_energy_eV": 1.4, "states_at_the_fermi_level_per_eV_cm3": 1.1e+21}}, "band_at_the_fermi_surface": {"slope_over_the_undoped_band's": 0.96, "with_only_the_seven_nearest_put_down_to_the_array": 0.96, "with_the_array's_own_slowing": 0.94, "weight_kept_percent": 94, "on_the_dopant_percent": 0.8, "mostly_in_its_shell": "p", "on_the_replaced_atom_when_undoped_percent": 0.9}, "scattering_potential_for_electrons_eV_ang3": 150.0, "impurity_bands_in_the_gap": [{"mean_eV": 0.05, "range_eV": [0.04, 0.06], "filled_percent": 100, "on_the_dopant_percent": 0, "on_its_neighbours_percent": 18, "can_hold_electrons": 2}, {"mean_eV": 0.49, "range_eV": [0.43, 0.5], "filled_percent": 100, "on_the_dopant_percent": 15, "on_its_neighbours_percent": 64, "can_hold_electrons": 2}], "energies_looked_at_eV": [-1.1, 5.5]}, "no_result": {"HSE06": "It wasn't run in this cell."}, "agreement": "The methods agree on the number of free carriers. At the undoped lattice the gap widens in r²SCAN, TASK and LAK. Against the rigid bands', the optical mass changes by no more than 8% in r²SCAN, TASK and LAK."}, "run_times": ["PBEsol relaxation of a doped cell in VASP, 24 runs (40 to 80 atoms): 83 to 1,035 s each on 8 vCPUs (AMD EPYC, Intel Xeon).", "r²SCAN relaxation of a doped cell in VASP, 11 runs (40 to 160 atoms): 1,128 to 38,709 s each on 32 vCPUs (AMD EPYC, Intel Xeon).", "r²SCAN relaxation of a doped cell in VASP, 5 runs (40 atoms): 487 to 4,617 s each on 16 vCPUs (AMD EPYC, Intel Xeon).", "r²SCAN bands of the doped cell in VASP (160 atoms): 13,632 s on 32 vCPUs (AMD EPYC).", "r²SCAN bands of the undoped cell in VASP (160 atoms): 5,321 s on 32 vCPUs (Intel Xeon).", "r²SCAN bands of the undoped cell with carriers in a uniform background in VASP (160 atoms): 2,669 s on 32 vCPUs (Intel Xeon).", "TASK bands of the doped cell in VASP (160 atoms): 11,372 s on 32 vCPUs (Intel Xeon).", "TASK bands of the undoped cell in VASP (160 atoms): 5,901 s on 32 vCPUs (AMD EPYC).", "TASK bands of the undoped cell with carriers in a uniform background in VASP (160 atoms): 4,263 s on 32 vCPUs (Intel Xeon).", "LAK bands of the doped cell in VASP (160 atoms): 13,223 s on 32 vCPUs (AMD EPYC).", "LAK bands of the undoped cell in VASP (160 atoms): 6,269 s on 32 vCPUs (AMD EPYC).", "LAK bands of the undoped cell with carriers in a uniform background in VASP (160 atoms): 4,341 s on 32 vCPUs (AMD EPYC).", "r²SCAN stress of the doped cell in VASP (160 atoms): 39,540 s on 32 vCPUs (AMD EPYC).", "r²SCAN stress of the undoped cell in VASP (160 atoms): 5,708 s on 32 vCPUs (Intel Xeon)."]}